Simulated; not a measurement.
{"formula": "Li8Sb2Te", "space_group": "Immm", "property": "Bader charges", "method": {"name": "r²SCAN, with Bader's analysis of the density", "program": "our DFT code", "known_error": "In our tests on over 100 crystals, our DFT code's and VASP's mean charges of an element differed by 0.01 e in the median, and by about 0.3 e at most, in perchlorates, where our DFT code's match a calculation with all the electrons."}, "notes": ["A Bader charge is not an oxidation state: in a salt it's usually smaller, and in an alloy it also counts how the atoms share the space.", "Our own script averages the atoms' charges, and gives any maximum of the density on a bond between two like atoms of a non-metal or metalloid to those atoms.", "The values leave out spin–orbit coupling.", "The remaining notes are on the crystal's structure and ground state.", "The gap in r²SCAN is typically 20 to 30% too narrow, by our tests.", "With spin–orbit coupling a gap in r²SCAN is usually too narrow, so it needn't be nearer the real one than the gap without."], "values": {"mean_charges_e": {"Li": 0.87, "Sb": -2.54, "Te": -1.86}, "mean_basin_volumes_Å3": {"Li": 4.0, "Sb": 60.7, "Te": 57.7}}, "structure": {"cell": {"a": 4.646, "b": 6.481, "c": 14.038}, "sites": [["Li", "4g", 0, 0.2785, 0], ["Li", "4i", 0, 0, 0.1846], ["Li", "8l", 0, 0.236, 0.3435], ["Sb", "4j", 0.5, 0, 0.324], ["Te", "2b", 0, 0.5, 0.5]], "relaxed_in": "r²SCAN", "starting_structure": "a calculated one from the Alexandria database"}, "ground_state": {"method": "r²SCAN", "program": "our DFT code", "energy_above_hull_meV_per_atom": 23, "magnetic_order": "none"}, "run_times": {"this_property": ["Our DFT code, r²SCAN single point with Bader charges (11 atoms, 200 k-points): 23 s on 4 vCPUs (Intel Xeon)."]}}